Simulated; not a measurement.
{"formula": "Zr2Ta3Fe", "space_group": "P6_3/mmc", "property": "phonon-limited electrical resistivity", "method": {"name": "An attempt at harmonic phonons and their coupling to each spin's electrons by linear response in PBEsol, without spin–orbit coupling", "program": "dft", "known_error": "It leaves out magnons and disorder of the spins, and in our tests it gave 0.24 to 0.79 times the measured resistivities of seven magnets that are ordered at 300 K, and Fe's current a polarisation of 21%, against 77% measured in a film (arXiv:2412.20531)."}, "notes": ["It's in PBEsol since we don't run r²SCAN's linear response on magnets.", "The remaining notes are on the crystal's structure and ground state.", "r²SCAN puts the magnetic metals Cr, Fe and Co too low in energy beside many of their compounds, so one that has been made can seem unstable, most of all where that element is among its competing phases.", "r²SCAN can give a metal moments that are too large, or that the real one lacks, and can choose the wrong order."], "structure": {"cell": {"a": 5.623, "c": 8.221}, "sites": [["Zr", "4f", "1/3", "2/3", 0.0622], ["Ta", "6h", 0.8339, 0.6678, 0.25], ["Fe", "2a", 0, 0, 0]], "relaxed_in": "r²SCAN", "starting_structure": "a calculated one from the Alexandria database"}, "values": {"resistivity_300K_microohm_cm": null}, "ground_state": {"method": "r²SCAN", "program": "dft", "energy_above_hull_meV_per_atom": 23, "magnetic_order": "ferrimagnetic"}, "notes_on_the_results": {"notes": ["No value is given. PBEsol loses its moments, so the response would be of another state than the ground state's. Either state may be the real one."]}, "run_times": {"this_property": ["PBEsol single point, 3 runs (12 atoms): from 13 s (48 k-points, spin-polarised) to 39 s (486 k-points, spin-polarised) on 4 vCPUs (Intel Xeon), summing to 74 s.", "PBEsol relaxation (12 atoms, 245 k-points, 6 steps): 24 s on 4 vCPUs (Intel Xeon).", "Together these used 6.5 vCPU-minutes."]}}